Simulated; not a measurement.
{"formula": "Tl3Cr2PaSe6", "space_group": "C2/m", "property": "orbital make-up of the electronic states", "method": {"name": "r²SCAN+rVV10, with Löwdin's projections of the states", "program": "our DFT code", "known_error": "In our tests on 61 crystals, our DFT code and VASP agreed within 0.05 eV on a centre and 1 point on a share nine times in ten, but another choice of orbitals often changes a share by 10 to 60% of itself, and typically moves a centre by 0.1 eV, or by 0.3 for an early metal's d and 0.7 for a metal's p."}, "notes": ["Our DFT code projects the states on free atoms' orbitals, made orthogonal by Löwdin's method, and our own script averages over energy, so counts and shares are approximate.", "A shell's centre is the mean energy of the middle 80% of its filled states, over all its element's atoms, and its marks are the means around their 10% and 90% points. Its count includes its share of the bonds, so a formally empty shell has one too.", "In reality the 5f states of Pa are much changed by spin–orbit coupling and by correlation, which are left out, so their figures are only a rough guide.", "Densities of states are of both spins, and are converged to about 5%, except beside narrow peaks and in dips. Those at the Fermi level are averaged over about 0.1 eV, so beside a steep edge they take in its tail.", "The rest of the states lies in shells that aren't named, such as most elements' outer s, or in no orbital, as between the atoms. Most metals' empty p shells aren't projected on, so their neighbours' counts and shares take in part of that weight.", "The d shell of Pa is wide enough to take in part of the neighbours' states, so its weight in the filled states and at the Fermi level can be too high.", "These states are calculated without spin–orbit coupling, which would split Se 4p and Tl 6p.", "The remaining notes are on the crystal's structure and ground state.", "Few compounds of Pa have been made, so a missing competing phase is likelier than usual.", "A partly filled 5f shell has several states in r²SCAN, and a calculation can end in one that is up to 0.1 eV per atom above the lowest, with another gap and another ranking of the magnetic orders.", "r²SCAN puts the filled 5f levels of protactinium too high and the empty ones too low, which can close a gap, and then makes its magnetic order unreliable.", "Without a U, r²SCAN+rVV10 can turn an insulating sulfide or selenide with moments into a metal, as r²SCAN did GaV₄S₈ in our tests, though most such metals had no gap in HSE06 either.", "r²SCAN+rVV10 can give a metal moments that are too large, or that the real one lacks, and can choose the wrong order.", "r²SCAN puts the magnetic metals Cr, Fe and Co too low in energy beside many of their compounds, so this crystal's energy above the hull may be too high."], "caution": "The crystal's structure or ground state is in some doubt; see the notes after the results.", "structure": {"cell": {"a": 6.687, "b": 11.553, "c": 8.206, "beta": 105.9}, "sites": [["Tl", "2a", 0, 0, 0], ["Tl", "4g", 0, 0.3379, 0], ["Cr", "4h", 0, 0.1666, 0.5], ["Pa", "2d", 0, 0.5, 0.5], ["Se", "4i", 0.2105, 0, 0.6888], ["Se", "8j", 0.2389, 0.3236, 0.6917]], "relaxed_in": "r²SCAN+rVV10", "starting_structure": "a calculated one from the Alexandria database"}, "values": {"filled_shells": {"Tl 6s": {"electrons_per_atom": 1.8, "centre_eV": -5.79, "lower_mark_eV": -7.6, "upper_mark_eV": -2.5}, "Tl 6p": {"electrons_per_atom": 1.0, "centre_eV": null, "lower_mark_eV": null, "upper_mark_eV": -0.9}, "Cr 3d": {"electrons_per_atom": 4.7, "centre_eV": -2.5, "lower_mark_eV": -4.4, "upper_mark_eV": -1.0}, "Pa 6d": {"electrons_per_atom": 2.7, "centre_eV": null, "lower_mark_eV": null, "upper_mark_eV": -2.4}, "Pa 5f": {"electrons_per_atom": 1.7, "centre_eV": -1.83, "lower_mark_eV": -3.8, "upper_mark_eV": -0.1}, "Se 4p": {"electrons_per_atom": 4.5, "centre_eV": -3.54, "lower_mark_eV": -5.5, "upper_mark_eV": -2.0}}, "states_at_the_fermi_level_per_eV_per_atom": 0.48, "mean_states_per_eV_per_atom_in_ranges_from_the_fermi_level": {"−1.5 to 0 eV": 0.2, "−0.3 to 0 eV": 0.43, "0 to 0.3 eV": 0.46, "0 to 1.5 eV": 1.06}, "shares_at_the_fermi_level_percent": {"Pa 5f": 33, "Cr 3d": 30, "Se 4p": 16, "Tl 6p": 14, "Pa 6d": 2, "Tl 6s": 1, "the rest": 5}, "states_at_the_fermi_level_per_eV_per_atom_of_its_element": {"Tl 6s": 0.026, "Tl 6p": 0.26, "Cr 3d": 0.86, "Pa 6d": 0.11, "Pa 5f": 1.87, "Se 4p": 0.15}}, "ground_state": {"method": "r²SCAN+rVV10", "program": "our DFT code", "energy_above_hull_meV_per_atom": 21, "magnetic_order": "ferromagnetic"}, "notes_on_the_results": {"notes": ["Part of Tl 6p lies far down, among the s bands, which pull its lower mark down to −13.6 eV, and can pull its centre too, which comes out at −5.33 eV, so neither is given as a value.", "Part of Pa 6d lies far down, among the s bands, which pull its lower mark down to −13.8 eV, and can pull its centre too, which comes out at −5.44 eV, so neither is given as a value.", "Energies are from the Fermi level, and states are counted down to −12 eV, or −17 for Tl 6s, Tl 6p, Cr 3d, Pa 6d and Se 4p. A shell may have gaps between its marks, so its centre is a mean and needn't be a level. Weight in a distant band can pull a mark far out, and the centre too.", "Within 1.5 eV of the Fermi level the density of states, per eV and atom and averaged over about 0.1 eV, is highest (1.87) at +1.05 eV. It stays above half of that from +0.53 to +1.38 eV. Unaveraged, it is under 0.002, as in a gap or a very light band, from about −1.13 to −0.58 eV.", "The remaining notes are on the crystal's structure and ground state.", "The ground state's moments on protactinium are the spins alone, without the orbital moments that spin–orbit coupling brings. The real moments on protactinium, and their order, may be quite different, or they may vanish."]}, "run_times": {"this_property": ["Our DFT code, r²SCAN+rVV10 single point with density of states (12 atoms, 245 k-points, 1,296-point k-mesh for the density of states, spin-polarised): 3.5 min on 16 vCPUs (Intel Xeon)."]}}